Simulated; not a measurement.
{"formula": "CuFe2O4", "space_group": "Imma", "property": "relaxed structure and ground state", "method": {"name": "LDA", "program": "dft", "in_general": "The crystal is relaxed with density functional theory in a plane-wave PAW code, using LDA, the local density approximation, with spin. DFT starts from a learned potential's guess (PET-MAD or PET-OMat) where that lies near the starting structure, and from the starting structure too where the guess goes far. A few collinear magnetic orders are tried wherever a moment survives, and the relaxation keeps the starting symmetry unless such an order lowers it. All this is at 0 K, for perfectly ordered crystals, without zero-point energy, spin–orbit coupling, a Hubbard U or long-range dispersion forces.", "caveats": ["The ground state's runs didn't search the filling of the open d or f shell, so a state of lower energy, perhaps with a gap, may have been missed.", "Its PAW files were made for PBE, and in tests two programs' LDA formation energies typically differed by 0.01 eV per atom, and by 0.02 in oxides.", "CuFe₂O₄ is a mostly inverse spinel, cubic when quenched and tetragonal when cooled slowly, with Cu and Fe mixed on the octahedral sites. This is an ordered model of the wholly inverse one, in Imma."]}, "values": {"volume_Å3_per_atom": 9.3, "density_g_per_cm3": 6.1, "formation_energy_eV_per_atom": -1.237, "band_gap_eV": 0.0, "magnetic_order": "ferrimagnetic", "net_spin_moment_μB_per_formula_unit": 2.25, "largest_atomic_spin_moment_μB": 2.82}, "structure": {"cell": {"a": 5.467, "b": 5.638, "c": 8.447}, "sites": [["Cu", "4a", 0, 0, 0], ["Fe", "4c", 0.25, 0.25, 0.25], ["Fe", "4e", 0, 0.25, 0.6114], ["O", "8h", 0, 0.0202, 0.2604], ["O", "8i", 0.2398, 0.25, 0.0257]], "relaxed_in": "LDA", "starting_structure": "a guess, made by putting its elements into the structure of NiFe2O4 from the Materials Project", "before_relaxation": {"space_group": "Imma", "cell": {"a": 5.936, "b": 5.939, "c": 8.341}, "sites": [["Cu", "4a", 0, 0, 0], ["Fe", "4c", 0.25, 0.25, 0.25], ["Fe", "4e", 0, 0.25, 0.6225], ["O", "8h", 0, 0.0135, 0.2477], ["O", "8i", 0.2404, 0.25, 0.0084]]}}, "notes_on_the_results": {"notes": ["Relaxed CuFe₂O₄: space group Imma, 14 atoms in the primitive cell, 9.30 Å³ per atom, 6.10 g/cm³", "Neighbours: Cu has 6 O (4 at 1.94 and 2 at 2.20 Å) [CuO₆ octahedron, uneven bonds, angles 81 to 99°]. Fe1 has 6 O (4 at 1.89 and 2 at 1.90 Å) [FeO₆ octahedron, angles 87 to 93°]. Fe2 has 4 O (2 at 1.83 and 2 at 1.87 Å) [FeO₄ tetrahedron, angles 102 to 111°]. O1 has 3 Fe (1 at 1.87 and 2 at 1.89 Å) and 1 Cu at 2.20 Å. O2 has 2 Fe at 1.83 and 1.90 Å and 2 Cu at 1.94 Å. The shortest Fe–Fe distance is 2.73 Å, Cu–Cu 2.82 Å and Cu–Fe 2.88 Å.", "Formation energy: −1.237 eV per atom, from fcc Cu (space group Fm-3m), hcp Fe (space group P6_3/mmc; LDA puts this form 160 meV per atom lower than bcc Fe) and O₂ molecules.", "Magnetism: ferrimagnetic, with a net moment of 2.25 μB per formula unit (μ₀M = 0.402 T). Spins are parallel out to 2.73 Å, and opposed in all of the Fe1–Fe2 pairs at 3.34 Å and in none of the Fe2–Fe2 pairs at 3.39 Å. The moments within atomic spheres, whose radii are about 0.4 of each atom's shortest bond and so grow with it, are Cu −0.16, Fe1 −1.06, Fe2 2.82, O1 0.05, O2 0.06 μB.", "This is the lowest state found from 31 collinear starts. On the structure relaxed from parallel spins, rougher runs with fewer k-points give the states these energies in meV per Fe, by the share of pairs that are opposed: parallel on Fe2 with Fe1 opposed, −55; none of Fe1–Fe1 at 2.76 Å, all of Fe2–Fe2 at 3.30 Å and none of Fe1–Fe2 at 3.32 Å, −7.0; all of Fe1–Fe1 at 2.76 Å, none of Fe2–Fe2 at 3.30 Å and half of Fe1–Fe2 at 3.32 Å, −1.5; parallel on Fe1 and Fe2 with Cu opposed, 0. The order that ends lowest has none of Fe1–Fe1 at 2.76 Å, none of Fe2–Fe2 at 3.30 Å and all of Fe1–Fe2 at 3.32 Å opposed. With each relaxed and with the full k-points, this state lies 63 meV per Fe below the state that is the list's zero. The list leaves out further states, from +2.2 up.", "Band gap (LDA): none, so it is a metal. The density of states at the Fermi level, averaged over about 0.1 eV, is 0.71 per eV per atom. Its spin polarisation is 15%, in favour of the majority spin."]}, "run_times": {"this_calculation": ["The learned potential PET-OMat, first guess at the structure, which DFT may not use (14 atoms): 7 s on 4 vCPUs (AMD EPYC).", "LDA single point, 9 runs (14 atoms, spin-polarised): from 18 s (72 k-points) to 80 s (144 k-points, light settings) on 4 vCPUs, summing to 4.5 min.", "LDA relaxation, 8 runs: from 11 s (14 atoms, 300 k-points, 7 steps) to 43 s (28 atoms, 150 k-points, spin-polarised, 7 steps) on 16 vCPUs, summing to 3.0 min.", "LDA single point, 25 runs (light settings): from 9 s (14 atoms, 144 k-points) to 49 s (28 atoms, 64 k-points, spin-polarised) on 4 vCPUs, summing to 10 min.", "LDA single point, 4 runs (14 atoms, 9×9×9 k-mesh, spin-polarised): 10 to 20 s each on 16 vCPUs, summing to 57 s.", "LDA single point with band energies (14 atoms, 9×9×9 k-mesh, bands at 254 k-points, spin-polarised): 22 s on 16 vCPUs (Intel Xeon).", "Together these used 2.1 vCPU-hours."]}}